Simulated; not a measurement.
{"subject": "A step of wet etching: the Hf–O bond of Hf(OH)₃–OHf(OH)₃, attacked in water by HF, with 1 further water molecule", "context": "The cluster is a free molecule that stands for one site of HfO₂, with no lattice to hold it. A metal starts with at most four neighbours here, fewer than it has in many solids, and so may react far more easily than its film. Its levels include its uptake of water, which is taken to be fast, so they aren't like for like with a nonmetal's. It can take up only the case's own few waters, which it shares with any second metal, so it may still have too few. The etchant is met in dilute HF. Clusters and etchants are crossed systematically, so this needn't be a workable etch, and one step's rate isn't a film's etch rate.", "cluster_smiles": "[OH][Hf]([OH])([OH])[O:2][Hf:1]([OH])([OH])[OH]", "etchant_smiles": "[FH:3]", "numbered_atoms": "1 is the centre, 2 leaves it, and 3 or an atom like it attacks. Protons on N, O, S and halogens are free to move, so the names are of the starting forms.", "total_charge": 0, "method": {"search": "A learned potential (OrbMol-v2), with a correction for the solvent that we fitted to DFT, searched at random for the complexes, intermediates and saddles, with protons passing directly or by way of the other molecules. It kept only paths on which the named etchant breaks the named bond, though a water may bind the centre too, and which leave the cluster's other bonds whole. So an attack by another of the molecules, on another bond or on a capping group may be faster. It also left out structures with a further bridge to a metal, which can be much lower. Most of that search ran on a quicker network that we taught to copy the potential, which then refined the lowest. A second search tried more of the waters on each metal, and other ways of sharing them and their protons, at the minima and saddles of the likelier paths, and a third did so again at those that then seemed to decide the barrier. DFT converged those that seemed clearly lower, and ωB97M-V chose among them. B3LYP-D4 binds each of a metal's ligands about 10 kJ/mol more weakly than ωB97M-V. That, and its liking for H₃O⁺, were then allowed for in choosing those forms, the paths and the side wells. All structures are closed shells, so no path by way of radicals, or of the solid's own electrons and holes, was searched.", "structures_and_vibrations": "B3LYP-D4 in PySCF, in a C-PCM continuum of water with SMD's radii (but at least 2 Å for metals), then converged the lowest candidates, followed each saddle downhill to both its ends by relaxations in short steps, and gave the vibrations, by differences of its forces. Its basis is def2-SVP on H to F, and def2-TZVP on heavier atoms without the main groups' f functions, with diffuse functions on N, chalcogens and halogens. Every structure, vibration and energy here is from DFT or beyond. ", "energies": "Final energies are single points by PySCF, in the def2-TZVPD basis with density fitting, in SMD's continuum of water at 25 °C, with SMD18's radii for Br and I and at least 2 Å for each metal. Elements past Kr have def2's scalar-relativistic core potentials, and there is no other relativity, no spin–orbit coupling and no counterpoise correction. The second continuum is C-PCM, with 1.2 times the van der Waals radii (1.32 Å for H, and at least 2.4 Å for metals) and no surface tensions. The values in a vacuum are on the same structures. There most ions with two or more negative charges don't bind their last electrons, which only the basis holds in. CCSD(T) is a composite estimate of its basis limit in a vacuum, with ωB97M-V's solvation energy added: Hartree–Fock in quadruple zeta, MP2's correlation extrapolated from triple and quadruple zeta (both by PySCF), and Psi4's DLPNO-CCSD(T) less its local MP2 in triple zeta, with its normal cut-offs, but for a tight one on pairs and looser ones on triples. The bases are jun-cc-pV(n+d)Z for H, B to F and Al to Cl, cc-pwCVnZ for the d block, and aug-cc-pwCVnZ less its highest diffuse shell for the heavier p block, with core potentials from Cu on. The d block's outer cores and the heavier p block's d shells are correlated, and other cores are frozen. On 14 small reactions of ours, the local approximation was 0.014 eV (0.6% of their mean size) from canonical CCSD(T) on average, and at most 0.04 eV (3%), and bound every complex a little too weakly.", "charges_and_bond_orders": "Charges, Wiberg's bond orders (both in intrinsic atomic orbitals) and frontier levels are ωB97M-V's in SMD. Atoms are numbered by their lines in that point's own structure, and angles are in degrees.", "free_energies": "A free energy adds to each method's energy the zero-point and thermal terms of a rigid rotor and harmonic oscillator, with Grimme's free-rotor entropy for soft modes, at 1 mol/L. Each state is the lowest arrangement that was found for it, with no symmetry number or entropy of conformers, so values are for one bond. Changes of conformer and of hydrogen bonds, the moves of protons away from an intermediate's centre or within the reactants' and products' complexes, and a metal's uptake of water are all taken to be fast.", "barriers_and_rates": "The barrier is the largest rise in free energy along the path, from the separate reactants, their complex, or any intermediate that is reached before that rise's top. B3LYP-D4, with estimated thermal terms, judges which minima off the path are so reached. But where such a minimum seemed deep enough to raise the barrier, and its way in lay within about 30 kJ/mol of that top, ωB97M-V at 25 °C settles it for all methods. Every method's barrier is along the path that is lowest by ωB97M-V, which needn't be its own lowest. Rates are Eyring's, with no tunnelling or recrossing. The continuum is that of pure water at 25 °C at every temperature, which is a rough stand-in for a hot or concentrated bath, and its own entropy is counted in the energy. Bringing molecules together costs a gas's entropy here, so a barrier from the separate reactants probably grows too fast with temperature, by roughly 15 kJ/mol in 100 K, and these rates give no reliable activation energy."}, "known_errors": "These calculations missed their check against measurements, in every method. On 31 measured rates of molecules in water, ωB97M-V's barriers are 13 kJ/mol (17%) off on average, which is over a hundredfold in rate. It orders 49 of 53 clearly different pairs of molecules' rates rightly, but its differences are about as far off as the measured ones are large. Against 19 etch rates of Si, Ge and their compounds, each taken as one site's barrier, it's 27 kJ/mol (30%) off, and orders only 16 of 21 clear pairs rightly, so it doesn't predict selectivities. Its 22 activation energies are 30 kJ/mol (51%) too low on average. No molecule tested an oxidation, fluoride's attack on Si, or any bond of Si or Ge but Si–O, and nothing tested HfO₂, ZrO₂, a low-k film or any III–V compound but AlN. For metals, ωB97M-V's barriers are 15 kJ/mol (29%) too low on average for eight exchanges on dissolved Al and Ga. Against nine etch rates of metals' oxides they are 44 (54%) too low, and order only 8 of 14 clear pairs rightly. In our own tests, three new searches in place of the one, with an earlier and less thorough way of following them up, moved 102 barriers by 4 kJ/mol (6%) on average, 13 of them by over 10, and by at most 26. Converging and vibrating the structures again in a triple-zeta basis on every atom moved 21 smaller cases' barriers by 1.2 kJ/mol (1.4%) on average, and by at most 4. The forces leave out the grid's response. Adding it, on a finer grid, moved 34 structures' free energies by 0.3 kJ/mol on average (0.4% of a typical barrier), and by at most 3.", "separate_reactants": {"about": "The zero of every level is the cluster alone at 1 mol/L, and the etchant together with its waters at 1 mol/L, each in the continuum. Its metal has taken up no more water there, so the other levels include any that it then binds.", "cluster": {"centre": "Hf6", "centre's_charge": 1.86, "centre's_neighbours": [{"atoms": "Hf6–O5", "group": "O(Hf), which leaves", "length_ang": 1.968, "bond_order": 0.92, "charge": -0.86, "hydrogen_bonds_accepted": 0}, {"atoms": "Hf6–O7", "group": "OH", "length_ang": 1.984, "bond_order": 0.88, "charge": -0.87, "hydrogen_bonds_accepted": 0, "angle_from_the_leaving_atom": 113}, {"atoms": "Hf6–O8", "group": "OH", "length_ang": 2.009, "bond_order": 0.8, "charge": -0.87, "hydrogen_bonds_accepted": 1, "angle_from_the_leaving_atom": 103}, {"atoms": "Hf6–O9", "group": "OH", "length_ang": 1.998, "bond_order": 0.85, "charge": -0.88, "hydrogen_bonds_accepted": 0, "angle_from_the_leaving_atom": 109}], "highest_filled_eV": -10.87, "lowest_empty_eV": 0.514}, "etchant_with_its_waters": {"molecules": "HF + H₂O", "highest_filled_eV": -12.33}}, "mechanism": "binding first: the metal takes a new group, beside its waters or in place of one, and the bond breaks afterwards", "lowest_path_found": [{"point": "the reactants' complex", "molecules": "Hf₂H₉O₈⁺ + F⁻", "free_energy_at_25_C_kJ_per_mol": {"ωB97M-V": -21.3, "PBE0-D3(BJ)": -19.2, "r²SCAN-D4": -27.8, "LC-ωPBE-D3(BJ)": -22.4, "ωB97M-V in C-PCM": -30.6}, "energy_without_thermal_terms_by_ωB97M-V_kJ_per_mol": -76.1, "centre": "Hf6", "centre's_charge": 1.82, "centre's_neighbours": [{"atoms": "Hf6–O5", "group": "O(Hf), which leaves", "length_ang": 1.981, "bond_order": 0.88, "charge": -0.85, "hydrogen_bonds_accepted": 0}, {"atoms": "Hf6–O7", "group": "OH₂", "length_ang": 2.188, "bond_order": 0.45, "charge": -0.73, "hydrogen_bonds_accepted": 0, "angle_from_the_leaving_atom": 125}, {"atoms": "Hf6–O8", "group": "OH", "length_ang": 1.991, "bond_order": 0.9, "charge": -0.85, "hydrogen_bonds_accepted": 0, "angle_from_the_leaving_atom": 101}, {"atoms": "Hf6–O9", "group": "OH", "length_ang": 1.991, "bond_order": 0.87, "charge": -0.87, "hydrogen_bonds_accepted": 0, "angle_from_the_leaving_atom": 111}, {"atoms": "Hf6–O11", "group": "OH₂", "length_ang": 2.231, "bond_order": 0.4, "charge": -0.74, "hydrogen_bonds_accepted": 0, "angle_from_the_leaving_atom": 89}]}, {"point": "saddle 1", "what": "Between the two ends of its descents, Hf6–F10 forms and H20 moves from F10 to O4.", "unstable_mode_per_cm": "58i", "that_mode_mostly_changes": ["Hf6–F10"], "free_energy_at_25_C_kJ_per_mol": {"ωB97M-V": -11.0, "PBE0-D3(BJ)": -4.4, "r²SCAN-D4": -14.9, "LC-ωPBE-D3(BJ)": -7.3, "ωB97M-V in C-PCM": -21.8}, "energy_without_thermal_terms_by_ωB97M-V_kJ_per_mol": -71.5, "centre": "Hf6", "centre's_charge": 1.85, "centre's_neighbours": [{"atoms": "Hf6–O5", "group": "O(Hf), which leaves", "length_ang": 1.971, "bond_order": 0.91, "charge": -0.86, "hydrogen_bonds_accepted": 0}, {"atoms": "Hf6–O7", "group": "OH", "length_ang": 1.989, "bond_order": 0.89, "charge": -0.86, "hydrogen_bonds_accepted": 0, "angle_from_the_leaving_atom": 109}, {"atoms": "Hf6–O8", "group": "OH", "length_ang": 2.02, "bond_order": 0.75, "charge": -0.85, "hydrogen_bonds_accepted": 1, "angle_from_the_leaving_atom": 101}, {"atoms": "Hf6–O9", "group": "OH", "length_ang": 1.997, "bond_order": 0.85, "charge": -0.88, "hydrogen_bonds_accepted": 0, "angle_from_the_leaving_atom": 114}, {"atoms": "Hf6–F10", "group": "FH", "length_ang": 3.139, "bond_order": 0.06, "charge": -0.58, "hydrogen_bonds_accepted": 0, "angle_from_the_leaving_atom": 80}], "other_changing_bonds": [{"atoms": "O4–H20", "length_ang": 1.384, "bond_order": 0.28}, {"atoms": "F10–H20", "length_ang": 1.03, "bond_order": 0.53}]}, {"point": "intermediate 1", "what": "an intermediate with the bond whole, and a new group other than water on the metal", "molecules": "Hf₂H₉O₈F", "free_energy_at_25_C_kJ_per_mol": {"ωB97M-V": -89.3, "PBE0-D3(BJ)": -73.8, "r²SCAN-D4": -87.7, "LC-ωPBE-D3(BJ)": -84.5, "ωB97M-V in C-PCM": -109.1}, "energy_without_thermal_terms_by_ωB97M-V_kJ_per_mol": -153.9, "centre": "Hf6", "centre's_charge": 1.73, "centre's_neighbours": [{"atoms": "Hf6–O5", "group": "O(Hf), which leaves", "length_ang": 2.035, "bond_order": 0.74, "charge": -0.88, "hydrogen_bonds_accepted": 0}, {"atoms": "Hf6–O1", "group": "OH₂", "length_ang": 2.318, "bond_order": 0.32, "charge": -0.71, "hydrogen_bonds_accepted": 0, "angle_from_the_leaving_atom": 83}, {"atoms": "Hf6–O7", "group": "OH₂", "length_ang": 2.328, "bond_order": 0.31, "charge": -0.72, "hydrogen_bonds_accepted": 0, "angle_from_the_leaving_atom": 84}, {"atoms": "Hf6–O8", "group": "OH", "length_ang": 2.023, "bond_order": 0.81, "charge": -0.89, "hydrogen_bonds_accepted": 0, "angle_from_the_leaving_atom": 99}, {"atoms": "Hf6–O9", "group": "OH", "length_ang": 2.013, "bond_order": 0.84, "charge": -0.87, "hydrogen_bonds_accepted": 0, "angle_from_the_leaving_atom": 99}, {"atoms": "Hf6–F10", "group": "F", "length_ang": 2.028, "bond_order": 0.6, "charge": -0.62, "hydrogen_bonds_accepted": 0, "angle_from_the_leaving_atom": 157}]}, {"point": "saddle 2", "what": "Between the two ends of its descents, H15 moves from O11 to O5.", "unstable_mode_per_cm": "1299i", "that_mode_mostly_changes": ["O11–H15", "O5–H15"], "free_energy_at_25_C_kJ_per_mol": {"ωB97M-V": -40.4, "PBE0-D3(BJ)": -33.9, "r²SCAN-D4": -48.2, "LC-ωPBE-D3(BJ)": -42.6, "ωB97M-V in C-PCM": -66.1}, "energy_without_thermal_terms_by_ωB97M-V_kJ_per_mol": -82.0, "centre": "Hf6", "centre's_charge": 1.86, "centre's_neighbours": [{"atoms": "Hf6–O5", "group": "OH(Hf), which leaves", "length_ang": 2.024, "bond_order": 0.73, "charge": -0.86, "hydrogen_bonds_accepted": 0}, {"atoms": "Hf6–O7", "group": "OH₂", "length_ang": 2.25, "bond_order": 0.37, "charge": -0.73, "hydrogen_bonds_accepted": 0, "angle_from_the_leaving_atom": 83}, {"atoms": "Hf6–O8", "group": "OH", "length_ang": 2.002, "bond_order": 0.83, "charge": -0.89, "hydrogen_bonds_accepted": 0, "angle_from_the_leaving_atom": 116}, {"atoms": "Hf6–O9", "group": "OH", "length_ang": 2.007, "bond_order": 0.82, "charge": -0.89, "hydrogen_bonds_accepted": 0, "angle_from_the_leaving_atom": 124}, {"atoms": "Hf6–F10", "group": "F", "length_ang": 1.991, "bond_order": 0.69, "charge": -0.58, "hydrogen_bonds_accepted": 0, "angle_from_the_leaving_atom": 94}], "other_changing_bonds": [{"atoms": "O5–H15", "length_ang": 1.196, "bond_order": 0.41}, {"atoms": "O11–H15", "length_ang": 1.249, "bond_order": 0.38}], "other_imaginary_modes_counted_as_real_per_cm": ["20i"]}, {"point": "intermediate 2", "what": "an intermediate with the bond whole, and a new group other than water on the metal", "molecules": "Hf₂H₉O₈F", "free_energy_at_25_C_kJ_per_mol": {"ωB97M-V": -87.7, "PBE0-D3(BJ)": -71.9, "r²SCAN-D4": -86.0, "LC-ωPBE-D3(BJ)": -85.7, "ωB97M-V in C-PCM": -106.7}, "energy_without_thermal_terms_by_ωB97M-V_kJ_per_mol": -149.3, "centre": "Hf6", "centre's_charge": 1.85, "centre's_neighbours": [{"atoms": "Hf6–O5", "group": "OH(Hf), which leaves", "length_ang": 2.185, "bond_order": 0.45, "charge": -0.82, "hydrogen_bonds_accepted": 0}, {"atoms": "Hf6–O7", "group": "OH", "length_ang": 1.995, "bond_order": 0.85, "charge": -0.9, "hydrogen_bonds_accepted": 0, "angle_from_the_leaving_atom": 87}, {"atoms": "Hf6–O8", "group": "OH", "length_ang": 2.014, "bond_order": 0.81, "charge": -0.89, "hydrogen_bonds_accepted": 0, "angle_from_the_leaving_atom": 89}, {"atoms": "Hf6–O9", "group": "OH", "length_ang": 2.065, "bond_order": 0.66, "charge": -0.86, "hydrogen_bonds_accepted": 1, "angle_from_the_leaving_atom": 83}, {"atoms": "Hf6–F10", "group": "F", "length_ang": 2.002, "bond_order": 0.68, "charge": -0.59, "hydrogen_bonds_accepted": 0, "angle_from_the_leaving_atom": 176}]}, {"point": "saddle 3", "what": "Between the two ends of its descents, Hf6–O5 breaks.", "unstable_mode_per_cm": "106i", "that_mode_mostly_changes": ["O5–Hf6"], "free_energy_at_25_C_kJ_per_mol": {"ωB97M-V": -21.1, "PBE0-D3(BJ)": -12.3, "r²SCAN-D4": -23.2, "LC-ωPBE-D3(BJ)": -18.9, "ωB97M-V in C-PCM": -31.4}, "energy_without_thermal_terms_by_ωB97M-V_kJ_per_mol": -87.1, "centre": "Hf6", "centre's_charge": 1.93, "centre's_neighbours": [{"atoms": "Hf6–O5", "group": "OH(Hf), which leaves", "length_ang": 3.185, "bond_order": 0.06, "charge": -0.86, "hydrogen_bonds_accepted": 1}, {"atoms": "Hf6–O7", "group": "OH", "length_ang": 2.014, "bond_order": 0.76, "charge": -0.84, "hydrogen_bonds_accepted": 1, "angle_from_the_leaving_atom": 74}, {"atoms": "Hf6–O8", "group": "OH", "length_ang": 1.991, "bond_order": 0.85, "charge": -0.9, "hydrogen_bonds_accepted": 0, "angle_from_the_leaving_atom": 61}, {"atoms": "Hf6–O9", "group": "OH", "length_ang": 1.958, "bond_order": 0.95, "charge": -0.87, "hydrogen_bonds_accepted": 0, "angle_from_the_leaving_atom": 85}, {"atoms": "Hf6–F10", "group": "F", "length_ang": 1.965, "bond_order": 0.75, "charge": -0.55, "hydrogen_bonds_accepted": 0, "angle_from_the_leaving_atom": 164}]}, {"point": "the products' complex", "molecules": "HfH₅O₄F + HfH₄O₄", "free_energy_at_25_C_kJ_per_mol": {"ωB97M-V": -37.2, "PBE0-D3(BJ)": -33.4, "r²SCAN-D4": -40.0, "LC-ωPBE-D3(BJ)": -37.2, "ωB97M-V in C-PCM": -39.5}, "energy_without_thermal_terms_by_ωB97M-V_kJ_per_mol": -96.1, "centre": "Hf6", "centre's_charge": 1.85, "centre's_neighbours": [{"atoms": "Hf6–O5", "group": "OH(Hf), which leaves", "length_ang": 3.955, "bond_order": 0, "charge": -0.88, "hydrogen_bonds_accepted": 0}, {"atoms": "Hf6–O7", "group": "OH", "length_ang": 1.981, "bond_order": 0.89, "charge": -0.88, "hydrogen_bonds_accepted": 0}, {"atoms": "Hf6–O8", "group": "OH", "length_ang": 2.022, "bond_order": 0.76, "charge": -0.86, "hydrogen_bonds_accepted": 1}, {"atoms": "Hf6–O9", "group": "OH₂", "length_ang": 2.269, "bond_order": 0.35, "charge": -0.72, "hydrogen_bonds_accepted": 0}, {"atoms": "Hf6–F10", "group": "F", "length_ang": 2.0, "bond_order": 0.67, "charge": -0.59, "hydrogen_bonds_accepted": 0}, {"atoms": "Hf6–O11", "group": "OH", "length_ang": 2.013, "bond_order": 0.83, "charge": -0.89, "hydrogen_bonds_accepted": 0}]}], "barrier": {"at_25_C_kJ_per_mol": {"ωB97M-V": 68.1, "PBE0-D3(BJ)": 61.6, "r²SCAN-D4": 64.4, "LC-ωPBE-D3(BJ)": 66.7, "ωB97M-V in C-PCM": 77.7}, "range_over_the_methods_kJ_per_mol": 16.1, "that_range_as_percent_of_ωB97M-V's_barrier": 24, "by_ωB97M-V_it_runs": "from intermediate 1 to saddle 3", "its_parts_by_ωB97M-V_kJ_per_mol": {"energy_in_a_vacuum": 31.9, "the_continuum": 34.9, "zero_point_energy": -1.5, "thermal_enthalpy": -3.5, "minus_T_times_entropy": 6.4}, "the_same_rise_by_the_structures'_B3LYP-D4_kJ_per_mol": 56.5}, "rates": [{"celsius": 25, "barrier_by_ωB97M-V_kJ_per_mol": 68.1, "log10_of_the_rate_per_second_with_1_mol_per_L_of_etchant": {"ωB97M-V": 0.9, "PBE0-D3(BJ)": 2.0, "r²SCAN-D4": 1.5, "LC-ωPBE-D3(BJ)": 1.1, "ωB97M-V in C-PCM": -0.8}}, {"celsius": 80, "barrier_by_ωB97M-V_kJ_per_mol": 69.3, "log10_of_the_rate_per_second_with_1_mol_per_L_of_etchant": {"ωB97M-V": 2.6, "PBE0-D3(BJ)": 3.6, "r²SCAN-D4": 3.2, "LC-ωPBE-D3(BJ)": 2.9, "ωB97M-V in C-PCM": 1.2}}], "net_reaction": {"about": "That bond's reaction with the neutral reagent, between separate molecules in the continuum with no explicit water, each at 1 mol/L but for water, which is pure. Against eight measured equilibria, ωB97M-V's net reactions are 28 kJ/mol (109%) too favourable for the four in which HF replaces a borate's OH, and 6 (47%) off on average for the rest. Against the NBS tables (Wagman et al., J. Phys. Chem. Ref. Data 11, Suppl. 2, 1982), ωB97M-V in SMD hydrates a lone HF 14 kJ/mol (43%) too weakly, and a water 4 kJ/mol (16%) too strongly, which by itself makes the side with HF too high.", "smiles": "F + [OH][Hf]([OH])([OH])[O][Hf]([OH])([OH])[OH] >> [OH][Hf]([OH])([OH])[F] + [OH][Hf]([OH])([OH])[OH]", "free_energy_at_25_C_kJ_per_mol": {"ωB97M-V": -49.7, "PBE0-D3(BJ)": -47.3, "r²SCAN-D4": -50.1, "LC-ωPBE-D3(BJ)": -52.9, "CCSD(T)": -40.8, "ωB97M-V in C-PCM": -46.7}, "energy_without_thermal_terms_by_ωB97M-V_kJ_per_mol": -29.5}, "other_saddles_or_held_points": {"about": "These are the structures' own B3LYP-D4 energies, with no thermal terms, above the reactants' complex. None is on the paths above.", "list": [{"between": ["the reactants' complex", "intermediate 2"], "is_a_saddle": true, "energy_kJ_per_mol": 30.8, "changing_bonds_ang": ["Hf–F 3.22"]}]}, "starts_in_the_search": 10217, "series": ["M(OH)₃–OM(OH)₃, in which what changes is the element M", "Hf(OH)₃ bound to a metal through O, in which what changes is the group that leaves", "Hf(OH)₃–OHf(OH)₃ with each etchant"], "structures_ang": {"the separate cluster": ["O -1.800 1.002 2.934", "Hf -0.548 -0.175 1.911", "O -1.511 -1.560 0.855", "O 0.728 -0.978 3.224", "O 0.408 0.819 0.498", "Hf 0.603 0.547 -1.441", "O 2.437 0.015 -1.981", "O -0.698 -0.933 -1.832", "O 0.066 2.229 -2.377", "H -2.575 1.449 2.565", "H -1.360 -1.530 -0.115", "H 1.362 -1.684 3.034", "H 3.184 -0.222 -1.414", "H -0.691 -1.492 -2.621", "H 0.396 2.512 -3.241"], "the reactants' complex": ["O -0.038 -0.325 4.054", "Hf -0.063 -1.127 2.234", "O 1.766 -1.177 1.381", "O -0.827 -2.963 2.410", "O -1.029 -0.043 0.917", "Hf -0.780 1.022 -0.734", "O -0.475 0.191 -2.736", "O -2.670 1.310 -1.290", "O -0.349 2.914 -0.288", "F 1.818 -0.419 -3.108", "O 1.357 0.380 -0.755", "H -0.183 0.607 4.271", "H 2.611 -1.174 1.853", "H -1.142 -3.511 1.677", "H -1.009 0.462 -3.498", "H -3.269 0.964 -1.963", "H 0.419 3.183 0.237", "H 0.502 -0.094 -3.034", "H 1.718 0.017 -1.625", "H 1.641 -0.214 -0.004"], "saddle 1": ["O 0.011 0.695 -1.846", "Hf 1.305 -0.854 -0.671", "O 2.398 -2.327 0.118", "O -0.358 -2.013 -1.175", "O 0.804 0.140 0.968", "Hf -0.762 1.108 1.670", "O -0.153 2.567 2.876", "O -1.523 1.909 -0.021", "O -1.984 -0.002 2.793", "F -2.217 -1.215 0.140", "O 2.764 -0.167 -1.883", "H -0.623 1.207 -1.265", "H 3.122 -2.847 -0.255", "H -0.286 -2.976 -1.088", "H 0.534 3.219 2.679", "H -2.467 1.981 -0.221", "H -2.344 -0.821 2.417", "H 0.491 1.349 -2.377", "H 2.737 0.634 -2.425", "H -1.448 -1.586 -0.435"], "intermediate 1": ["O 1.809 -0.138 -1.034", "Hf -1.582 0.745 -1.004", "O -2.992 2.141 -1.115", "O -2.201 -1.157 -0.719", "O -0.382 0.991 0.495", "Hf 1.224 -0.037 1.206", "O -0.056 -1.921 0.725", "O 0.634 -0.260 3.128", "O 2.470 1.509 1.538", "F 2.688 -1.440 1.222", "O -0.280 0.619 -2.545", "H 2.251 -0.934 -1.366", "H -3.148 2.903 -0.540", "H -3.095 -1.430 -0.468", "H 0.382 -2.703 0.357", "H 1.133 0.132 -1.717", "H 2.220 2.441 1.477", "H 0.006 -0.940 3.407", "H -0.181 1.267 -3.257", "H -0.900 -1.790 0.209"], "saddle 2": ["O -0.077 1.155 1.738", "Hf -1.500 1.072 0.266", "O -3.109 0.993 1.413", "O -1.402 2.833 -0.640", "O -0.240 -0.285 -0.800", "Hf 1.533 -1.246 -0.965", "O 1.965 -0.214 0.987", "O 1.664 -3.011 -0.029", "O 3.224 -0.379 -1.613", "F 1.101 -2.035 -2.741", "O -2.509 -0.232 -1.243", "H -0.290 1.139 2.682", "H -3.784 0.327 1.595", "H -2.024 3.568 -0.543", "H -1.309 -0.577 -1.249", "H 2.197 -3.167 0.763", "H 1.204 0.355 1.361", "H 3.678 0.343 -1.158", "H -3.113 -0.919 -0.924", "H 2.791 0.280 1.100"], "intermediate 2": ["O -0.757 1.796 -0.624", "Hf -1.443 0.308 0.852", "O -1.411 0.598 2.830", "O -1.746 -1.619 0.383", "O 0.683 -0.057 0.805", "Hf 1.913 -0.757 -0.859", "O 0.570 -2.211 -1.110", "O 3.454 -0.991 0.415", "O 1.475 1.102 -1.646", "F 3.012 -1.266 -2.453", "O -3.244 1.057 0.546", "H -1.389 2.198 -1.240", "H -0.717 0.208 3.381", "H -2.598 -1.950 0.065", "H -3.878 1.662 0.148", "H 3.353 -1.281 1.332", "H 1.694 1.323 -2.562", "H 0.123 1.604 -1.118", "H 1.189 0.423 1.478", "H -0.282 -2.147 -0.623"], "saddle 3": ["O 0.319 0.143 1.897", "Hf 1.061 1.244 0.035", "O -0.814 2.056 0.035", "O 2.375 1.996 1.367", "O 1.193 -0.669 -0.637", "Hf -1.746 -1.894 -0.560", "O -1.012 -2.070 1.307", "O -0.497 -2.457 -2.006", "O -2.347 -0.041 -0.764", "F -3.327 -3.037 -0.791", "O 1.725 2.117 -1.588", "H -0.205 -0.701 1.751", "H -0.978 2.837 -0.513", "H 2.970 2.712 1.101", "H -0.578 -2.871 1.636", "H 0.327 -1.935 -1.965", "H -1.844 0.771 -0.496", "H 2.046 2.540 -2.388", "H -0.113 0.637 2.610", "H 1.446 -1.379 -0.030"], "the products' complex": ["O 0.971 1.165 1.553", "Hf -0.361 2.198 0.455", "O -0.365 4.155 0.769", "O -2.116 1.345 0.918", "O 0.013 1.802 -1.432", "Hf -0.228 -2.082 -0.729", "O -1.607 -1.374 0.504", "O 0.560 -0.802 -2.080", "O 1.283 -1.322 0.784", "F -1.485 -2.938 -2.028", "O 0.624 -3.863 -0.337", "H 1.599 1.520 2.198", "H -0.237 4.863 0.123", "H -2.983 1.675 0.640", "H -1.857 -0.435 0.650", "H 1.455 -0.888 -2.440", "H 2.221 -1.483 0.596", "H 1.207 -0.367 1.100", "H 1.087 -4.049 0.492", "H 0.220 0.881 -1.735"]}, "run_times": ["search by a learned potential (OrbMol-v2) plus a model of solvation, 5 runs (5 to 20 atoms): 31 to 1,729 s each on 16 vCPUs (AMD EPYC, Intel Xeon).", "convergence of saddles, with the descents to their ends, by B3LYP-D4 in C-PCM water, in PySCF, 5 runs (20 atoms): 665 to 1,118 s each on 8 vCPUs (AMD EPYC, Intel Xeon).", "relaxation of the lowest candidates by B3LYP-D4 in C-PCM water, in PySCF, 6 runs (15 to 20 atoms): 158 to 755 s each on 8 vCPUs (AMD EPYC, Intel Xeon).", "vibrations by B3LYP-D4 in C-PCM water, in PySCF, 9 runs (15 to 20 atoms): 311 to 958 s each on 16 vCPUs (AMD EPYC, Intel Xeon).", "def2-TZVPD single points in PySCF, in four functionals in SMD water, and in ωB97M-V also in C-PCM and a vacuum, 15 runs (2 to 20 atoms): 11 to 1,083 s each on 4 vCPUs (AMD EPYC, Intel Xeon).", "search by a learned potential (OrbMol-v2) plus a model of solvation, 4 runs (2 to 9 atoms): 11 to 290 s each on 4 vCPUs (AMD EPYC).", "relaxation of the lowest candidates by B3LYP-D4 in C-PCM water, in PySCF, 4 runs (2 to 9 atoms): 12 to 189 s each on 4 vCPUs (AMD EPYC).", "vibrations by B3LYP-D4 in C-PCM water, in PySCF, 4 runs (2 to 9 atoms): 7 to 174 s each on 4 vCPUs (AMD EPYC)."]}